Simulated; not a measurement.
{"material": "Hf0.5Zr0.5O2 with Sn on 6.25% of the cation sites, as a (111) film at +2% biaxial strain", "series": ["Hf0.5Zr0.5O2 with 2 X on cation sites, in a cell of 32 formula units, as a (111) film at +2% strain: the element X changes", "Hf0.5Zr0.5O2 with 2 Sn on cation sites, in a cell of 32 formula units, as a (111) film: the strain changes", "Fluorite oxides with 2 Sn on cation sites, in a cell of 32 formula units, as a (111) film at +2% strain: the host changes"], "method": "Plane-wave PAW DFT in our DFT code, with static nuclei, in a neutral periodic cell of 32 formula units, Hf15Zr15Sn2O64. Structures were searched with the learned potential PET-MAD, which also proposed the steps, and relaxed on r²SCAN+rVV10's forces at the k-point (¼, ¼, ¼). Values in r²SCAN, PBEsol and LDA are each relaxed again in that functional, on its own lattice, and HSE06's are single points on the r²SCAN+rVV10 structures. Energies, gaps and charges are taken on four k-points that include Γ, after a search for lower electronic states, which also tries spin in the main method, and in the others if the gap is narrow. A gap is between the last filled and the first empty level there, a defect's included. The smooth cutoff is centred at 570 eV, or 510 eV in HSE06. The film is a bulk cell with no surfaces, whose plane is held at this strain from the same composition's stress-free polar phase (positive is tensile). It can stretch and shear out of that plane. The polar phase's long axis is a, its polar and spacer layers alternate along b, and its polar axis is c. Space groups are those of the pure oxides. Each phase was tested for a plateau by relaxing its atoms further, towards 0.001 eV/Å, and then its cell if they moved, and any fall of over 0.5 meV per formula unit was kept. The cations are in one fixed quasi-random arrangement. Coordinations are Hoppe's effective ones, with their weighted bond lengths. The search for the tetragonal phase leans against forms in which Hf and Zr lose their eighth bond, and of two searches for a sevenfold phase, one that keeps it whole is preferred to one that half collapses. Each rival phase is clamped to the same plane, in the lowest of the orientations that fit it best. The polar phase has the film's named orientation, and is listed again in its own lowest one, which is the fair match for its rivals. Lattices are in the first one's axes. The orientations that are tried follow the pure phase's shape and symmetry, so with dopants or vacancies an untried one can lie lower. The other methods keep the main one's orientations, which needn't be their lowest, as the functionals differ in how far they favour a denser one. A phase that wasn't found may last in an orientation that fits less well. Two cells' levels are lined up by the mean electrostatic potential at their O atoms. There is no vibrational, surface or interface energy.", "known_errors": ["The checks against measurements give mean differences, for r²SCAN+rVV10 unless another method is named. Our marks were set beforehand. A value's is in brackets, and changes between compositions or stresses have to be within 50% of their size, with 80% going the right way.", "The polar phase's lattice constants, against measured ones of HfO2 with Ce, Y or Zr and of ZrO2: 0.6% off on 16 values (mark 1%). This met our marks.", "The HSE06 gap, against a film of Hf0.5Zr0.5O2: 6% too high on 1 value (mark 10%). This met our marks.", "The tetragonal phase's energy over the monoclinic's at 0 K, against the heats of that change in hot HfO2 and ZrO2: 28% too high on 2 values (mark 30%); the change is 98% off. This missed our marks.", "Whether the dopants with which one lab found a high remanent polarisation (Y, La, Sr, Ba, Nd, Sm and Er) favour polar over monoclinic HfO2, at 6.25%, more than those with a low one (Al, Ga, In, Mg, Co and Ni): 42 of 42 pairs go the right way. This met our marks. The order within either group wasn't tested.", "Which way HfO2's phases move with more Y, Sr, Ba, Mg or Ce, against experiment: 5 of 6 go the right way. This met our marks. The wrong one is Mg's.", "Other dopants weren't checked, nor the effects of vacancies or strain.", "VASP's r²SCAN+rVV10 differs by 6% on 23 energies (of 36 meV per formula unit on average).", "In undoped crystals, on 33 energies (of 47 meV per formula unit on average), the differences from the RPA are 6% for r²SCAN+rVV10, 33% for r²SCAN, 13% for PBEsol, 35% for LDA and 50% for HSE06.", "A doped cell's stress-free phases are searched twice, the second time harder. So a lower form may remain.", "Another quasi-random arrangement of the dopants changed 84 energies between phases by 24% on average, and 28 meV per formula unit at most."], "doubts": ["Some of these results are doubtful; see the notes after them."], "energy_over_the_polar_phase_meV_per_formula_unit": {"monoclinic (P2₁/c)": {"r²SCAN+rVV10": -7.5, "r²SCAN": -9.9, "PBEsol": -14.8, "LDA": -10.7, "HSE06": -0.9, "methods_agree_on_the_sign": "too close to tell"}, "antipolar orthorhombic (Pbca)": {"r²SCAN+rVV10": 2.0, "r²SCAN": 10.5, "PBEsol": 2.9, "LDA": -1.9, "HSE06": 13.2, "methods_agree_on_the_sign": "too close to tell"}, "tetragonal (P4₂/nmc)": {"r²SCAN+rVV10": 26.0, "r²SCAN": 23.2, "PBEsol": 23.1, "LDA": 21.0, "HSE06": 25.1, "methods_agree_on_the_sign": "yes"}, "non-polar orthorhombic (Pbcn)": {"r²SCAN+rVV10": 44.1, "r²SCAN": 15.4, "PBEsol": 44.9, "HSE06": 1.6, "methods_agree_on_the_sign": "too close to tell among these, but there is no value in LDA"}, "best-oriented polar": {"r²SCAN+rVV10": 0.0, "r²SCAN": 0.0, "PBEsol": 0.0, "LDA": 0.0, "HSE06": 0.0, "methods_agree_on_the_sign": "too close to tell"}}, "lowest_of_these": {"r²SCAN+rVV10": "monoclinic", "r²SCAN": "monoclinic", "PBEsol": "monoclinic", "LDA": "monoclinic", "HSE06": "monoclinic or polar or best-oriented polar (within 2 meV)"}, "changes": {"from": "Hf0.5Zr0.5O2 with Sn on 6.25% of the cation sites, as a (111) film at 0% biaxial strain", "the monoclinic (P2₁/c) phase's energy over that of the polar phase in the film's named orientation, in meV per formula unit": {"methods_agree_on_the_sign": "no", "note": "In the other case a cell that this rests on has partly collapsed towards another phase or variant, and a lower cell wasn't counted."}, "the antipolar orthorhombic (Pbca) phase's energy over that of the polar phase in the film's named orientation, in meV per formula unit": {"r²SCAN+rVV10": 16.4, "r²SCAN": 19.8, "PBEsol": 14.6, "LDA": 12.4, "HSE06": 20.6, "methods_agree_on_the_sign": "yes"}, "the tetragonal (P4₂/nmc) phase's energy over that of the polar phase in the film's named orientation, in meV per formula unit": {"r²SCAN+rVV10": -24.8, "r²SCAN": -27.1, "PBEsol": -24.1, "LDA": -17.7, "HSE06": -23.2, "methods_agree_on_the_sign": "yes"}, "the best-oriented polar phase's energy over that of the polar phase in the film's named orientation, in meV per formula unit": {"r²SCAN+rVV10": 0.0, "r²SCAN": 0.0, "PBEsol": 0.0, "LDA": 0.0, "HSE06": 0.0, "methods_agree_on_the_sign": "too close to tell"}, "the polar phase's gap, in eV": {"r²SCAN+rVV10": 0.01, "r²SCAN": 0.07, "PBEsol": 0.0, "LDA": -0.05, "HSE06": 0.01, "methods_agree_on_the_sign": "no"}, "the polar phase's last filled and first empty levels, in eV": {"HSE06": [-0.01, 0.0]}}, "phases": {"polar orthorhombic (Pca2₁)": {"search": "PET-MAD relaxed 17 starts, of which 17 kept this phase, and r²SCAN+rVV10 refined 1.", "r²SCAN+rVV10": {"a_b_c_A": [5.316, 5.073, 5.095], "angles_deg": [91.5, 91.3, 91.2], "volume_per_cation_site_A3": 34.33, "by_element": {"Sn": {"coordination": 6.0, "bond_A": 2.093, "bader_charge_e": 2.58}, "Hf": {"coordination": 6.6, "bond_A": 2.137, "bader_charge_e": 2.73}, "Zr": {"coordination": 6.6, "bond_A": 2.152, "bader_charge_e": 2.69}, "O": {"coordination": 3.3, "bond_A": 2.141, "bader_charge_e": -1.35}}, "mean_anion_shifts_from_fluorite_A": {"tetragonal_along_a": 0.376, "polar_along_c": 0.248, "antipolar_along_c": 0.267}, "mean_stress_in_the_plane_GPa": 5.8, "rms_shift_from_the_pure_phase_A": 0.08}, "r²SCAN": {"a_b_c_A": [5.34, 5.084, 5.11], "angles_deg": [91.5, 91.2, 91.2]}, "PBEsol": {"a_b_c_A": [5.307, 5.07, 5.088], "angles_deg": [91.5, 91.3, 91.2]}, "LDA": {"a_b_c_A": [5.254, 5.033, 5.046], "angles_deg": [91.5, 91.4, 91.3]}, "gap_eV": {"r²SCAN+rVV10": 4.33, "r²SCAN": 4.37, "PBEsol": 3.64, "LDA": 3.65, "HSE06": 5.43}}, "monoclinic (P2₁/c)": {"search": "PET-MAD relaxed 19 starts, of which 19 kept this phase, and r²SCAN+rVV10 refined 2.", "r²SCAN+rVV10": {"a_b_c_A": [5.118, 5.314, 4.956], "angles_deg": [90.3, 95.3, 90.7], "volume_per_cation_site_A3": 33.55, "by_element": {"Sn": {"coordination": 6.6, "bond_A": 2.115, "bader_charge_e": 2.6}, "Hf": {"coordination": 6.7, "bond_A": 2.127, "bader_charge_e": 2.72}, "Zr": {"coordination": 6.7, "bond_A": 2.139, "bader_charge_e": 2.68}, "O": {"coordination": 3.4, "bond_A": 2.129, "bader_charge_e": -1.35}}, "mean_stress_in_the_plane_GPa": -2.0}, "r²SCAN": {"a_b_c_A": [5.141, 5.323, 4.97], "angles_deg": [90.3, 95.2, 90.7]}, "PBEsol": {"a_b_c_A": [5.113, 5.313, 4.947], "angles_deg": [90.3, 95.3, 90.7]}, "LDA": {"a_b_c_A": [5.062, 5.277, 4.907], "angles_deg": [90.2, 95.3, 90.7]}, "gap_eV": {"r²SCAN+rVV10": 4.4, "r²SCAN": 4.38, "PBEsol": 3.74, "LDA": 3.79, "HSE06": 5.49}, "last_filled_and_first_empty_levels'_shifts_from_the_polar_phase_eV": {"HSE06": [-0.15, -0.1]}}, "antipolar orthorhombic (Pbca)": {"search": "PET-MAD relaxed 22 starts, of which 22 kept this phase, and r²SCAN+rVV10 refined 3.", "r²SCAN+rVV10": {"a_b_c_A": [5.285, 5.064, 5.104], "angles_deg": [91.5, 91.5, 91.6], "volume_per_cation_site_A3": 34.12, "by_element": {"Sn": {"coordination": 6.8, "bond_A": 2.146, "bader_charge_e": 2.58}, "Hf": {"coordination": 6.8, "bond_A": 2.151, "bader_charge_e": 2.73}, "Zr": {"coordination": 6.8, "bond_A": 2.164, "bader_charge_e": 2.69}, "O": {"coordination": 3.4, "bond_A": 2.155, "bader_charge_e": -1.35}}, "mean_stress_in_the_plane_GPa": 8.5}, "r²SCAN": {"a_b_c_A": [5.298, 5.078, 5.119], "angles_deg": [91.5, 91.6, 91.7]}, "PBEsol": {"a_b_c_A": [5.279, 5.061, 5.097], "angles_deg": [91.5, 91.5, 91.6]}, "LDA": {"a_b_c_A": [5.237, 5.022, 5.054], "angles_deg": [91.6, 91.5, 91.6]}, "gap_eV": {"r²SCAN+rVV10": 4.14, "r²SCAN": 4.1, "PBEsol": 3.5, "LDA": 3.56, "HSE06": 5.23}, "last_filled_and_first_empty_levels'_shifts_from_the_polar_phase_eV": {"HSE06": [-0.05, -0.25]}}, "tetragonal (P4₂/nmc)": {"search": "PET-MAD relaxed 27 starts, of which 27 kept this phase, and r²SCAN+rVV10 refined 3.", "r²SCAN+rVV10": {"a_b_c_A": [5.242, 5.088, 5.1], "angles_deg": [91.3, 92.1, 91.9], "volume_per_cation_site_A3": 33.96, "by_element": {"Sn": {"coordination": 5.7, "bond_A": 2.056, "bader_charge_e": 2.6}, "Hf": {"coordination": 6.2, "bond_A": 2.113, "bader_charge_e": 2.73}, "Zr": {"coordination": 6.6, "bond_A": 2.155, "bader_charge_e": 2.7}, "O": {"coordination": 3.2, "bond_A": 2.129, "bader_charge_e": -1.35}}, "mean_stress_in_the_plane_GPa": 1.1, "rms_shift_from_the_pure_phase_A": 0.24, "share_of_Hf_and_Zr_with_eight_bonds_of_those_that_vacancies_allow": 0.43}, "r²SCAN": {"a_b_c_A": [5.267, 5.097, 5.113], "angles_deg": [91.4, 92.0, 91.8]}, "PBEsol": {"a_b_c_A": [5.229, 5.084, 5.096], "angles_deg": [91.3, 92.1, 92.0]}, "LDA": {"a_b_c_A": [5.173, 5.048, 5.056], "angles_deg": [91.2, 92.2, 92.0]}, "gap_eV": {"r²SCAN+rVV10": 4.53, "r²SCAN": 4.57, "PBEsol": 3.88, "LDA": 3.85, "HSE06": 5.65}, "last_filled_and_first_empty_levels'_shifts_from_the_polar_phase_eV": {"HSE06": [-0.06, 0.16]}}, "non-polar orthorhombic (Pbcn)": {"search": "PET-MAD relaxed 20 starts, of which 18 kept this phase, and r²SCAN+rVV10 refined 2.", "r²SCAN+rVV10": {"a_b_c_A": [5.534, 5.187, 5.02], "angles_deg": [91.1, 89.6, 87.6], "volume_per_cation_site_A3": 35.99, "by_element": {"Sn": {"coordination": 5.9, "bond_A": 2.065, "bader_charge_e": 2.61}, "Hf": {"coordination": 5.8, "bond_A": 2.086, "bader_charge_e": 2.74}, "Zr": {"coordination": 5.8, "bond_A": 2.107, "bader_charge_e": 2.7}, "O": {"coordination": 2.9, "bond_A": 2.095, "bader_charge_e": -1.36}}}, "r²SCAN": {"a_b_c_A": [5.57, 5.206, 5.026], "angles_deg": [91.1, 89.5, 87.4]}, "PBEsol": {"a_b_c_A": [5.533, 5.182, 5.016], "angles_deg": [91.1, 89.5, 87.5]}, "gap_eV": {"r²SCAN+rVV10": 4.78, "r²SCAN": 4.72, "PBEsol": 4.1, "HSE06": 5.9}, "last_filled_and_first_empty_levels'_shifts_from_the_polar_phase_eV": {"HSE06": [-0.24, 0.23]}}, "best-oriented polar": {"search": "PET-MAD relaxed 21 starts, of which 21 kept this phase, and r²SCAN+rVV10 refined 2.", "r²SCAN+rVV10": {"a_b_c_A": [5.316, 5.073, 5.095], "angles_deg": [91.5, 91.3, 91.2], "volume_per_cation_site_A3": 34.33, "by_element": {"Sn": {"coordination": 6.0, "bond_A": 2.093, "bader_charge_e": 2.58}, "Hf": {"coordination": 6.6, "bond_A": 2.137, "bader_charge_e": 2.73}, "Zr": {"coordination": 6.6, "bond_A": 2.152, "bader_charge_e": 2.69}, "O": {"coordination": 3.3, "bond_A": 2.141, "bader_charge_e": -1.35}}, "mean_stress_in_the_plane_GPa": 5.8}, "r²SCAN": {"a_b_c_A": [5.34, 5.084, 5.11], "angles_deg": [91.5, 91.2, 91.2]}, "PBEsol": {"a_b_c_A": [5.307, 5.07, 5.088], "angles_deg": [91.5, 91.3, 91.2]}, "LDA": {"a_b_c_A": [5.254, 5.033, 5.046], "angles_deg": [91.5, 91.4, 91.3]}, "gap_eV": {"r²SCAN+rVV10": 4.33, "r²SCAN": 4.37, "PBEsol": 3.64, "LDA": 3.65, "HSE06": 5.43}, "last_filled_and_first_empty_levels'_shifts_from_the_polar_phase_eV": {"HSE06": [0.0, 0.0]}}}, "r²SCAN+rVV10_structure_of_the_polar_phase": {"cell_A": [[10.631, -0.129, -0.142], [-0.089, 10.145, -0.142], [-0.089, -0.129, 10.189]], "fractional_positions": {"Sn": "0.0252 0.0042 0.0071; 0.2250 0.5002 0.2599", "Hf": "0.0165 0.0107 0.4991; 0.9816 0.2404 0.7518; 0.0118 0.5086 0.5039; 0.9840 0.7416 0.2550; 0.2659 0.2402 0.5014; 0.2648 0.7410 0.4974; 0.4860 0.2466 0.2529; 0.4836 0.2447 0.7519; 0.5191 0.5116 0.9976; 0.5169 0.5083 0.4981; 0.4875 0.7421 0.2495; 0.7312 0.0076 0.7485; 0.7641 0.2425 0.9958; 0.7652 0.2407 0.4975; 0.7657 0.7458 0.9994", "Zr": "0.9851 0.2397 0.2504; 0.0166 0.5108 0.9985; 0.9854 0.7461 0.7517; 0.2378 0.0046 0.2516; 0.2332 0.0058 0.7493; 0.2646 0.2467 0.0002; 0.2323 0.5062 0.7461; 0.2689 0.7383 0.9996; 0.5138 0.0114 0.9986; 0.5153 0.0100 0.4978; 0.4850 0.7420 0.7482; 0.7339 0.0061 0.2450; 0.7357 0.5044 0.2483; 0.7348 0.5068 0.7486; 0.7634 0.7443 0.4993", "O": "0.1406 0.1378 0.1266; 0.1146 0.1418 0.3766; 0.1377 0.1433 0.6268; 0.1061 0.1384 0.8765; 0.0675 0.4029 0.1749; 0.1788 0.4052 0.4334; 0.0630 0.4068 0.6759; 0.1809 0.4064 0.9232; 0.1468 0.6352 0.1283; 0.1104 0.6385 0.3767; 0.1370 0.6430 0.6245; 0.1136 0.6428 0.8758; 0.0692 0.9012 0.1778; 0.1809 0.9057 0.4273; 0.0650 0.9085 0.6728; 0.1822 0.9056 0.9263; 0.3902 0.1132 0.1261; 0.3651 0.1075 0.3765; 0.3871 0.1087 0.6247; 0.3600 0.1114 0.8751; 0.3186 0.3469 0.1798; 0.4287 0.3420 0.4274; 0.3173 0.3416 0.6774; 0.4310 0.3447 0.9258; 0.4005 0.6183 0.1138; 0.3603 0.6055 0.3651; 0.3865 0.6081 0.6164; 0.3649 0.6059 0.8692; 0.3217 0.8444 0.1765; 0.4294 0.8394 0.4256; 0.3158 0.8415 0.6742; 0.4293 0.8450 0.9211; 0.6406 0.1428 0.1231; 0.6138 0.1429 0.3726; 0.6383 0.1425 0.6238; 0.6085 0.1420 0.8729; 0.5675 0.4066 0.1725; 0.6791 0.4049 0.4252; 0.5650 0.4074 0.6738; 0.6819 0.4071 0.9239; 0.6455 0.6406 0.1244; 0.6112 0.6402 0.3736; 0.6376 0.6406 0.6239; 0.6140 0.6440 0.8747; 0.5680 0.9052 0.1717; 0.6800 0.9071 0.4233; 0.5657 0.9066 0.6724; 0.6816 0.9087 0.9247; 0.8906 0.1049 0.1147; 0.8644 0.1065 0.3709; 0.8871 0.1078 0.6189; 0.8534 0.1183 0.8647; 0.8194 0.3396 0.1750; 0.9280 0.3427 0.4251; 0.8171 0.3429 0.6735; 0.9297 0.3455 0.9247; 0.8921 0.6088 0.1253; 0.8627 0.6073 0.3767; 0.8869 0.6087 0.6256; 0.8632 0.6130 0.8760; 0.8196 0.8411 0.1783; 0.9305 0.8430 0.4269; 0.8168 0.8439 0.6774; 0.9297 0.8486 0.9274"}}, "notes_on_the_results": {"doubts": ["The cell that is listed as tetragonal is so only on average. It has distorted with the cell's own period, and only 43% of the Hf and Zr that could have eight bonds keep them. An undistorted tetragonal phase would lie higher.", "In LDA, the Pbcn phase relaxed to a structure nearer to the polar phase. It ended 0.06 Å rms from the pure polar phase, with 0 atoms over 0.7 Å from its sites, and 7% of the way to the Pbcn phase."]}, "run_times": ["one phase's search with PET-MAD, and its r²SCAN+rVV10 relaxations in our DFT code, 10 runs (96 atoms): 169 to 606 s each on 8 vCPUs (AMD EPYC, Intel Xeon).", "tighter r²SCAN+rVV10 relaxations of the phases in our DFT code, 7 runs (96 atoms): 62 to 115 s each on 8 vCPUs (AMD EPYC 9755).", "one phase's r²SCAN+rVV10 relaxations in our DFT code as a clamped film, with starts and steps from PET-MAD, 6 runs (96 atoms): 197 to 534 s each on 8 vCPUs (AMD EPYC, AMD EPYC 9755).", "r²SCAN+rVV10 single points in our DFT code, with a search for lower electronic states and Bader charges (96 atoms): 2,255 s on 8 vCPUs (AMD EPYC 9755).", "the phases, bands and saddle relaxed again in r²SCAN, in our DFT code, with steps from PET-MAD (96 atoms): 2,954 s on 8 vCPUs (AMD EPYC 9755).", "tighter r²SCAN relaxations of the phases in our DFT code (96 atoms): 330 s on 8 vCPUs (AMD EPYC 9755).", "r²SCAN single points in our DFT code, with a search for lower electronic states (96 atoms): 1,375 s on 8 vCPUs (AMD EPYC 9755).", "the phases, bands and saddle relaxed again in PBEsol, in our DFT code, with steps from PET-MAD (96 atoms): 1,752 s on 8 vCPUs (AMD EPYC 9755).", "tighter PBEsol relaxations of the phases in our DFT code (96 atoms): 309 s on 8 vCPUs (AMD EPYC 9755).", "PBEsol single points in our DFT code, with a search for lower electronic states (96 atoms): 265 s on 8 vCPUs (AMD EPYC 9755).", "the phases, bands and saddle relaxed again in LDA, in our DFT code, with steps from PET-MAD (96 atoms): 1,739 s on 8 vCPUs (AMD EPYC 9755).", "tighter LDA relaxations of the phases in our DFT code (96 atoms): 301 s on 8 vCPUs (AMD EPYC 9755).", "LDA single points in our DFT code, with a search for lower electronic states (96 atoms): 265 s on 8 vCPUs (AMD EPYC 9755).", "HSE06 single points in our DFT code, with a search for lower electronic states, 2 runs (96 atoms): 84 to 87 s each on one H100.", "r²SCAN+rVV10 single points in our DFT code, with a search for lower electronic states (96 atoms): 218 s on 8 vCPUs (AMD EPYC 9755)."]}